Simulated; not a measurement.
{"material": "amorphous SiO₂/largely crystalline HfO₂ with an oxide layer of 50% Gd and 50% Ge", "family": "dipole layers between amorphous silica and largely crystalline hafnia", "design": {"dopant": "Ge", "codopant": "Gd", "share": 50}, "added_cations_1e14_per_cm2": {"Gd": 3.63, "Ge": 3.63}, "method": "Learned potentials made this structure. NEP89 quenched the two films, and PET-MAD relaxed them, and then, with every mass set to 25 u, melted the middle of the stack at 5000 K, held it at 3200 K for 4.5 ps, cooled it to 1400 K in 9 ps and then to 100 K, and relaxed it. r²SCAN in VASP at 420 eV (PAW, Γ point, dipole correction) then relaxed it for up to 12 steps, towards 0.12 eV/Å. Atoms tagged 0 stayed where the potentials put them, and those tagged 2 moved as one body. A threshold shift is the vacuum step of a blank, which is the same stack with a layer of HfO₂, less this stack's. The learned potential is poor for open 4f shells, so it melted Y in place of Gd, and only the DFT relaxation tells the two apart. There Gd is trivalent, with its 4f electrons held in the core, so their levels are left out of the gap. Our DFT code has no PAW file of Eu, Gd or Yb with 4f in the core, so VASP calculated these cells. The undoped ones are our DFT code's.", "check_against_measurements": "This method missed its check: for six elements, differences between mean shifts were 0.32 V off, where 0.25 was allowed and predicting no change gives 0.44. That supports a large change's direction, and not its size. The other quantities are unchecked. Measured with Gd alone, in other stacks: about −0.35 V from a cap of unknown dose, though +0.11 V without the gate's silicon overlayer (Caraveo-Frescas et al., Applied Physics Letters, 2012). No measured shift was compared for Ge.", "limits": "There is no silicon channel, gate metal or fixed charge, and the layer was put at the interface by hand. The potentials have no explicit long-range electrostatics. PET-MAD's energies favour large dipoles more than r²SCAN's do, so it probably exaggerates differences between layers. The slab's free faces can set its gap. The melt's height is fixed by an assumed volume for each oxide, which the added thickness mostly repeats.", "note": "This is one small glass. Its step scatters from glass to glass by 0.6 to 1.2 V, depending on the layer, so only the mean of many is a prediction. A state's shares are of its weight inside VASP's PAW spheres, and another division would give other shares.", "zero_of_the_shifts": "The blank only adds HfO₂ to HfO₂, which should shift nothing, yet its vacuum step lies 0.26 ± 0.05 V from that of the stack with no layer, for an unknown cause. So the zero of these shifts is unsure by about that much, and those from the blank were mostly more negative than the measured ones.", "threshold_shift_of_all_cells_V": {"mean": -0.28, "standard_error": 0.069, "cells": 125, "mean_from_the_stack_with_no_layer": -0.024}, "r2SCAN": {"vacuum_step_hafnia_less_silica_eV": -2.174, "slab_gap_eV": 3.925, "highest_filled_state_shares": {"Si": 0.01, "O": 0.92, "Hf": 0.03, "Ge": 0.01, "Gd": 0.04}, "lowest_empty_state_shares": {"Si": 0.0, "O": 0.15, "Hf": 0.85, "Ge": 0.0, "Gd": 0.0}, "threshold_shift_V": 0.391, "largest_force_left_eV_per_angstrom": 0.088, "dopants": {"Gd": {"effective_coordination_number": 5.34, "oxygen_bond_angstrom": 2.292, "share_of_its_oxygens_on_Si": 0.57, "share_of_its_oxygens_on_Hf": 0.48}, "Ge": {"effective_coordination_number": 4.29, "oxygen_bond_angstrom": 1.79, "share_of_its_oxygens_on_Si": 0.64, "share_of_its_oxygens_on_Hf": 0.21}}, "Si_O_Si_bridges": 37, "oxygens_on_one_Si": 22, "O_O_bonds": 0}, "structure_from_the_learned_potentials": {"cell_angstrom": [10.5, 10.5, 29.0], "elements": "Si Si Si O O Si O Si O O O O O Si O Si O Si O O O Si O O Si O O O O O Si Si Si O Si Si O Si O O O O Si O Si O O O O O Si Si O O O Si Si O O O Si O O Si O O O O O O O O O O Hf O Hf Hf Hf O O Hf O O O O O O Hf Hf O Hf Hf O O Hf Hf O O Hf Hf Hf O O O Hf O Hf O Hf Hf O O O O O Hf O O Hf O O O O O O O O O O Hf O O O O O Hf O O Hf O O O Hf O O O O O Ge O O O Ge O Gd Gd O Ge O O Gd O Gd Ge O", "tags": "0111111110000101010111011111001000110011111001111100000000010000100101112111222211211221122121221212212121112212111211221111212112112221212222211111111111111111111111", "positions_angstrom": [[6.223, 4.49, 6.602], [5.497, 4.604, 9.41], [8.759, 2.346, 10.994], [4.512, 3.688, 13.225], [9.14, 7.446, 13.318], [2.546, 5.336, 9.9], [1.124, 4.854, 9.301], [0.876, 3.669, 14.724], [2.374, 6.974, 10.002], [4.187, 0.811, 5.952], [7.568, 8.087, 6.053], [6.368, 3.982, 8.13], [7.666, 4.291, 5.854], [5.253, 6.87, 12.675], [9.73, 7.758, 7.534], [1.604, 9.298, 13.082], [4.166, 2.169, 8.146], [5.961, 0.488, 15.331], [9.373, 4.705, 7.789], [6.582, 9.38, 10.538], [1.398, 7.939, 13.833], [2.643, 7.254, 16.756], [4.89, 8.663, 6.407], [1.985, 4.447, 13.852], [9.156, 7.476, 11.781], [7.922, 7.334, 10.848], [6.221, 5.935, 9.879], [5.665, 0.567, 13.754], [3.679, 10.112, 8.245], [10.27, 10.38, 7.262], [7.297, 10.394, 9.474], [9.988, 9.17, 8.276], [6.169, 7.696, 6.862], [6.127, 0.39, 8.427], [6.435, 7.574, 10.104], [3.208, 4.722, 12.859], [9.416, 6.224, 5.505], [9.2, 7.764, 6.0], [9.537, 3.333, 9.998], [2.683, 4.594, 11.347], [3.816, 6.2, 13.021], [1.159, 6.797, 16.363], [1.378, 8.219, 10.266], [8.571, 9.499, 8.953], [10.389, 3.931, 8.801], [5.652, 7.98, 13.747], [7.922, 1.197, 10.233], [7.849, 3.257, 11.95], [3.899, 4.961, 9.075], [9.923, 8.632, 17.771], [9.216, 4.729, 6.158], [3.746, 9.859, 6.625], [6.428, 7.874, 8.486], [5.076, 3.48, 5.997], [2.205, 9.547, 6.084], [0.645, 10.102, 5.929], [0.906, 2.618, 6.259], [0.977, 9.071, 8.896], [0.717, 1.18, 5.457], [5.518, 3.623, 10.726], [3.995, 2.358, 6.526], [5.842, 6.102, 6.564], [2.51, 2.918, 6.134], [4.596, 0.791, 8.908], [4.455, 0.753, 10.499], [0.59, 2.769, 7.879], [10.373, 3.712, 5.583], [1.964, 9.18, 11.46], [10.183, 8.895, 5.234], [6.381, 5.7, 12.631], [2.832, 10.258, 13.617], [5.137, 7.671, 11.241], [9.772, 4.545, 21.944], [6.336, 0.204, 18.244], [0.964, 4.902, 18.011], [8.108, 7.739, 16.163], [1.023, 0.41, 22.237], [6.272, 8.318, 23.334], [2.768, 3.072, 23.336], [6.272, 9.792, 21.945], [4.495, 8.392, 19.745], [9.576, 1.842, 19.581], [6.272, 1.82, 21.751], [1.035, 2.015, 14.403], [4.498, 5.878, 20.075], [4.52, 1.775, 23.709], [1.022, 1.78, 23.709], [2.831, 0.66, 17.944], [6.32, 1.581, 19.664], [9.772, 3.074, 23.337], [2.773, 9.795, 21.951], [9.769, 7.393, 19.57], [6.269, 3.07, 23.336], [1.018, 3.945, 16.282], [1.022, 7.028, 23.71], [9.775, 8.323, 23.338], [2.761, 0.622, 15.478], [2.772, 1.822, 21.751], [6.758, 3.632, 14.111], [4.522, 0.408, 22.236], [4.52, 5.657, 22.23], [7.896, 9.254, 17.48], [6.275, 7.068, 21.747], [6.427, 5.695, 18.1], [8.018, 1.775, 23.708], [0.872, 10.017, 18.158], [1.149, 10.076, 16.125], [4.55, 9.769, 18.23], [8.023, 7.025, 23.703], [1.021, 5.662, 22.234], [8.228, 4.671, 18.32], [1.018, 4.222, 23.763], [8.054, 5.876, 20.111], [9.664, 0.632, 18.034], [1.055, 5.986, 20.009], [4.52, 4.216, 23.757], [2.708, 7.347, 19.722], [1.019, 0.942, 19.928], [9.778, 1.824, 21.753], [2.773, 8.321, 23.336], [2.689, 8.555, 17.821], [3.913, 7.306, 15.865], [5.04, 4.74, 15.978], [8.066, 0.624, 20.226], [8.02, 4.218, 23.759], [3.496, 2.45, 15.402], [9.774, 9.795, 21.95], [7.937, 8.341, 19.423], [7.704, 2.962, 19.24], [6.271, 4.542, 21.944], [6.243, 7.138, 19.565], [0.128, 10.06, 13.426], [4.523, 7.023, 23.703], [2.771, 7.072, 21.749], [9.783, 7.074, 21.75], [8.756, 1.591, 14.556], [8.021, 5.657, 22.232], [1.02, 8.588, 19.77], [2.769, 4.544, 21.948], [8.022, 0.407, 22.236], [4.524, 9.465, 23.761], [8.02, 9.467, 23.762], [1.024, 9.47, 23.766], [2.914, 1.908, 19.573], [8.203, 3.98, 16.444], [9.719, 6.031, 18.08], [5.956, 8.258, 17.689], [2.817, 6.107, 18.004], [10.469, 7.626, 10.896], [5.061, 3.262, 15.064], [4.562, 10.327, 16.074], [9.854, 4.03, 14.199], [9.939, 1.688, 11.909], [6.273, 3.974, 12.297], [4.453, 0.489, 20.072], [4.45, 4.599, 18.155], [4.889, 9.947, 12.121], [4.788, 2.818, 19.226], [8.357, 3.297, 14.873], [6.052, 2.03, 15.914], [2.375, 3.613, 18.767], [10.228, 8.057, 15.263], [7.234, 10.16, 15.807], [6.042, 6.976, 15.77], [10.156, 1.24, 13.563], [10.098, 3.628, 18.823]]}, "structure_after_r2SCAN": {"cell_angstrom": [10.5, 10.5, 29.0], "elements": "Si Si Si O O Si O Si O O O O O Si O Si O Si O O O Si O O Si O O O O O Si Si Si O Si Si O Si O O O O Si O Si O O O O O Si Si O O O Si Si O O O Si O O Si O O O O O O O O O O Hf O Hf Hf Hf O O Hf O O O O O O Hf Hf O Hf Hf O O Hf Hf O O Hf Hf Hf O O O Hf O Hf O Hf Hf O O O O O Hf O O Hf O O O O O O O O O O Hf O O O O O Hf O O Hf O O O Hf O O O O O Ge O O O Ge O Gd Gd O Ge O O Gd O Gd Ge O", "tags": "0111111110000101010111011111001000110011111001111100000000010000100101112111222211211221122121221212212121112212111211221111212112112221212222211111111111111111111111", "positions_angstrom": [[6.223, 4.49, 6.602], [5.493, 4.592, 9.385], [8.758, 2.316, 10.951], [4.466, 3.551, 13.116], [9.146, 7.18, 13.24], [2.552, 5.311, 9.833], [1.111, 4.881, 9.253], [0.849, 3.488, 14.591], [2.408, 6.948, 9.934], [4.187, 0.811, 5.952], [7.568, 8.087, 6.053], [6.368, 3.982, 8.13], [7.666, 4.291, 5.854], [5.213, 6.787, 12.604], [9.73, 7.758, 7.534], [1.604, 9.167, 13.016], [4.166, 2.169, 8.146], [5.897, 0.337, 15.257], [9.373, 4.705, 7.789], [6.56, 9.341, 10.525], [1.417, 7.789, 13.729], [2.549, 7.026, 16.58], [4.89, 8.663, 6.407], [1.958, 4.293, 13.753], [9.189, 7.35, 11.712], [7.939, 7.324, 10.803], [6.245, 5.901, 9.876], [5.587, 0.53, 13.69], [3.679, 10.112, 8.245], [10.27, 10.38, 7.262], [7.282, 10.37, 9.472], [9.988, 9.17, 8.276], [6.169, 7.696, 6.862], [6.127, 0.39, 8.427], [6.44, 7.549, 10.084], [3.183, 4.6, 12.767], [9.416, 6.224, 5.505], [9.2, 7.764, 6.0], [9.56, 3.316, 9.995], [2.661, 4.521, 11.254], [3.793, 6.079, 12.933], [1.059, 6.572, 16.211], [1.408, 8.176, 10.214], [8.571, 9.499, 8.953], [10.389, 3.931, 8.801], [5.586, 7.91, 13.671], [7.883, 1.184, 10.221], [7.866, 3.259, 11.891], [3.912, 4.959, 9.016], [9.828, 8.429, 17.646], [9.216, 4.729, 6.158], [3.746, 9.859, 6.625], [6.428, 7.874, 8.486], [5.076, 3.48, 5.997], [2.205, 9.547, 6.084], [0.645, 10.102, 5.929], [0.906, 2.618, 6.259], [0.977, 9.071, 8.896], [0.717, 1.18, 5.457], [5.496, 3.584, 10.673], [3.995, 2.358, 6.526], [5.842, 6.102, 6.564], [2.51, 2.918, 6.134], [4.596, 0.791, 8.908], [4.441, 0.768, 10.492], [0.59, 2.769, 7.879], [10.373, 3.712, 5.583], [2.035, 9.11, 11.411], [10.183, 8.895, 5.234], [6.349, 5.613, 12.663], [2.786, 10.145, 13.597], [5.114, 7.596, 11.18], [9.679, 4.303, 21.726], [6.237, -0.042, 18.082], [0.866, 4.672, 17.874], [8.035, 7.553, 16.044], [0.93, 0.168, 22.019], [6.179, 8.076, 23.116], [2.675, 2.83, 23.118], [6.179, 9.55, 21.727], [4.393, 8.143, 19.562], [9.471, 1.616, 19.38], [6.178, 1.578, 21.533], [1.02, 1.834, 14.292], [4.416, 5.639, 19.878], [4.427, 1.533, 23.491], [0.929, 1.538, 23.491], [2.731, 0.446, 17.755], [6.227, 1.353, 19.46], [9.679, 2.832, 23.118], [2.68, 9.553, 21.732], [9.679, 7.166, 19.382], [6.176, 2.828, 23.118], [0.963, 3.722, 16.159], [0.929, 6.786, 23.492], [9.682, 8.081, 23.12], [2.681, 0.487, 15.44], [2.679, 1.58, 21.533], [6.704, 3.396, 13.999], [4.428, 0.166, 22.018], [4.426, 5.415, 22.011], [7.795, 9.04, 17.336], [6.182, 6.826, 21.529], [6.357, 5.471, 17.924], [7.925, 1.533, 23.489], [0.774, 9.794, 18.004], [1.052, 9.89, 15.987], [4.464, 9.524, 18.056], [7.93, 6.783, 23.485], [0.928, 5.42, 22.015], [8.144, 4.448, 18.152], [0.925, 3.98, 23.545], [7.963, 5.627, 19.924], [9.589, 0.427, 17.844], [0.965, 5.748, 19.824], [4.427, 3.974, 23.539], [2.624, 7.111, 19.527], [0.921, 0.694, 19.738], [9.685, 1.582, 21.534], [2.68, 8.079, 23.118], [2.596, 8.334, 17.647], [3.836, 7.087, 15.719], [5.009, 4.564, 15.784], [7.97, 0.395, 20.018], [7.927, 3.976, 23.54], [3.447, 2.294, 15.341], [9.681, 9.553, 21.731], [7.844, 8.086, 19.26], [7.608, 2.711, 19.011], [6.178, 4.3, 21.726], [6.146, 6.9, 19.369], [0.091, 9.884, 13.278], [4.43, 6.781, 23.485], [2.678, 6.83, 21.531], [9.689, 6.832, 21.532], [8.723, 1.391, 14.441], [7.928, 5.415, 22.014], [0.945, 8.34, 19.593], [2.676, 4.302, 21.73], [7.928, 0.165, 22.018], [4.431, 9.223, 23.543], [7.927, 9.225, 23.544], [0.931, 9.228, 23.548], [2.822, 1.673, 19.386], [8.167, 3.814, 16.274], [9.631, 5.807, 17.91], [5.872, 8.037, 17.538], [2.714, 5.879, 17.831], [10.508, 7.583, 10.866], [5.022, 3.052, 14.921], [4.493, 10.152, 15.959], [9.831, 3.829, 14.048], [9.928, 1.588, 11.824], [6.248, 3.891, 12.242], [4.357, 0.24, 19.871], [4.357, 4.343, 17.927], [4.786, 9.871, 12.067], [4.673, 2.568, 19.073], [8.331, 3.102, 14.717], [5.989, 1.864, 15.89], [2.257, 3.373, 18.628], [10.173, 7.912, 15.137], [7.171, 9.98, 15.685], [5.991, 6.735, 15.59], [10.135, 1.065, 13.451], [9.99, 3.409, 18.664]]}, "run_times": ["melt and quench of 2 cells with the learned potential PET-MAD, 64 runs (166 atoms): 2,104 to 4,694 s each on 4 vCPUs (AMD EPYC, Intel Xeon).", "r²SCAN relaxation in VASP, 128 runs (166 atoms): 551 to 18,823 s each on 16 vCPUs (AMD EPYC, Intel Xeon).", "HSE06 single point in VASP, 4 runs (166 atoms): 1,430 to 2,333 s each on 16 vCPUs (AMD EPYC, Intel Xeon)."]}